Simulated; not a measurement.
{"molecule": "In(CH2SiMe3)Cl2", "what": "The cross section and rate for the ionisation of dichloro(trimethylsilylmethyl)indium by electrons, with its polarisability, in the gas", "formula": "C4H11Cl2InSi", "ligands": {"CH2SiMe3": "trimethylsilylmethyl"}, "about": "Each species is calculated as one molecule in vacuum, in its lowest form found. Molecules are chosen to fill series, and some have never been made.", "series": ["The ions of M(CH2SiMe3)Cl2, in the gas", "The ions of InCl2X, in the gas"], "method": {"structure": "The lowest form found of the neutral, a singlet, from starts that the learned potential OrbMol-v2 proposed. It was relaxed in ωB97X-D3(BJ), in PySCF.", "cross_section": "The binary-encounter-Bethe (BEB) model of Kim and Rudd (Phys. Rev. A 50, 3954), a formula with no fitted constant, on the binding and kinetic energies of Hartree–Fock orbitals from PySCF 2.15.1. Those are in def2-TZVP. The level with the largest share (97%) of the orbital that ωB97X-D3(BJ)'s ion lacks is moved to ωB97M-V's vertical ionisation energy, as is any that lies above that, and the others keep Hartree–Fock's energies, which are often too deep. The rates depend strongly on those levels, so they're rougher than the peak. It's the total over all the ions that a collision gives, but leaves out excitation followed by autoionisation. Orbitals of like energies are listed together. Atoms beyond Ne have that basis uncontracted, and SBKJC core potentials, after Huo and Kim (Chem. Phys. Lett. 319, 576). Ionisation from those cores is left out.", "on_G₀W₀'s_levels": "The same sum, on ωB97X-D3(BJ)'s orbitals in that basis, with their binding energies from PySCF's G₀W₀ (density-fitted, by analytic continuation), and with no level moved. Each estimates a band of the photoelectron spectrum, without spin–orbit coupling, though beyond about 20 eV a real band often breaks up into satellites. Levels that DFT puts deeper than 40 eV only keep DFT's energies, and are marked so. A level's make-up is Löwdin's, in the free atoms' orbitals.", "dipole_and_polarisability": "ωB97M-V without its VV10 term, in PySCF, with all electrons in x2c-TZVPPall and diffuse functions. The polarisability is the electronic part alone, from the dipole in small static fields."}, "checks_against_measurements": ["On 13 measured peak cross sections of main-group molecules (etchants, CO2 and halides of Si, Ga, Ge and Sn), BEB on Hartree–Fock's levels is off by a mean of 1.54 Å² (20.6%), and it misses the limits that were set beforehand (20% in values, 50% in their differences, and 85% of those with the right sign). Its mean signed error is -9.8%, and its largest is 3.71 Å². Its differences between related molecules are 38% off, and 10 of the 11 that are clearly not zero have the right sign. On those 13, BEB on G₀W₀'s levels is off by 22.7%, and misses the limits too. On 7 more (alcohols, oxides of nitrogen and C2H2), which are too few to judge, the two are off by 12.5% and 20.6%, or 16.1% and 19.5% with a rough value for SiMe4.", "The rates, and the cross sections away from the peak, aren't checked.", "On 240 measured photoelectron bands up to 20 eV, of 50 small closed-shell molecules with no metal (matched in order), G₀W₀ is off by a mean of 0.24 eV (1.6%) and at most 1.0 eV, which passes the limit of 3% that was set beforehand. On 58 measured first bands of closed shells, many with heavy atoms, G₀W₀ is off by a mean of 0.15 eV (1.3%) and at most 0.5 eV, which passes the limit of 3% that was set beforehand. Radicals' aren't checked.", "On 16 measured polarisabilities (of hydrides, halides, three metallocenes and OsO4), ωB97M-V is off by a mean of 0.31 Å³ (3.6%), which passes the limit of 6% that was set beforehand, as do its trends. It had no case like this one, so this counts as unchecked."], "vertical_ionisation_energy_eV": {"ωB97M-V": 9.95, "PBE0-D3(BJ)": 9.6, "r²SCAN-D4": 9.34, "B2GP-PLYP-D3(BJ)": 9.9}, "Hartree–Fock_orbitals_[binding_eV,kinetic_eV,electrons]": [[10.7, 30.5, 2, "moved to the ionisation energy"], [12.0, 25.7, 6], [12.2, 27.8, 2], [12.4, 24.0, 4], [12.9, 25.5, 2], [13.2, 26.6, 2], [14.8, 25.9, 6], [15.4, 24.4, 4], [15.8, 23.7, 2], [16.2, 23.0, 4], [17.6, 21.1, 2], [25.0, 38.5, 2], [25.5, 33.0, 4], [27.0, 30.4, 2], [27.5, 59.4, 2], [28.1, 57.3, 2], [29.2, 119.2, 6], [30.0, 77.6, 4], [98.5, 89.6, 6], [145.8, 59.7, 2], [305.3, 435.9, 8]], "BEB_cross_section_Å²": {"10 eV": 0.00699, "12 eV": 0.3, "15 eV": 2.6, "20 eV": 8.17, "30 eV": 15.8, "50 eV": 22.2, "70 eV": 23.5, "100 eV": 22.8, "200 eV": 18.1, "500 eV": 10.6, "1000 eV": 6.45}, "its_peak": {"eV": 73, "Å²": 23.5}, "BEB_rate_coefficient_for_Maxwellian_electrons_m³_per_s": {"kT = 2 eV": {"value": 3.8e-16, "with_the_methods'_highest_and_lowest_ionisation_energies": [3.8e-16, 4.4e-16]}, "kT = 3 eV": {"value": 3.7e-15, "with_the_methods'_highest_and_lowest_ionisation_energies": [3.7e-15, 4e-15]}, "kT = 5 eV": {"value": 2.8e-14, "with_the_methods'_highest_and_lowest_ionisation_energies": [2.8e-14, 2.9e-14]}, "kT = 10 eV": {"value": 1.6e-13, "with_the_methods'_highest_and_lowest_ionisation_energies": [1.6e-13, 1.6e-13]}}, "on_G₀W₀'s_levels": {"G₀W₀_levels_[binding_eV,kinetic_eV,electrons,make-up]": [[10.2, 31.5, 2, "53% C 2p, 33% Cl 3p"], [11.2, 24.9, 4, "93% Cl 3p"], [11.3, 28.6, 4, "56% C 2p"], [11.6, 24.5, 4, "66% Cl 3p"], [12.1, 26.3, 2, "83% Cl 3p"], [12.3, 27.2, 2, "46% C 2p, 27% Cl 3p"], [14.0, 26.8, 6, "53% C 2p, 35% H 1s"], [14.5, 24.8, 4, "53% C 2p, 31% H 1s"], [15.0, 23.9, 4, "58% C 2p, 31% H 1s"], [15.2, 22.1, 2, "42% C 2p"], [16.1, 21.7, 2, "59% C 2p, 20% Si 3s"], [21.7, 41.2, 2, "48% C 2s, 28% H 1s"], [22.5, 34.0, 4, "51% C 2s, 37% H 1s"], [23.5, 35.4, 2, "41% C 2s, 26% H 1s"], [23.5, 69.7, 2, "47% In 4d, 44% Cl 3s"], [24.1, 73.4, 2, "51% In 4d, 37% Cl 3s"], [25.4, 106.8, 2, "86% In 4d"], [25.4, 120.4, 4, "99% In 4d"], [25.6, 61.6, 4, "48% In 4d, 45% Cl 3s"], [86.2, 89.8, 6, "100% In 4p", "DFT's"], [129.3, 60.5, 2, "99% In 4s", "DFT's"], [279.4, 435.5, 8, "99% C 1s", "DFT's"]], "BEB_cross_section_Å²": {"12 eV": 0.641, "15 eV": 3.76, "20 eV": 10.2, "30 eV": 18.7, "50 eV": 25.4, "70 eV": 26.5, "100 eV": 25.5, "200 eV": 20.0, "500 eV": 11.7, "1000 eV": 7.09}, "its_peak": {"eV": 70, "Å²": 26.5}, "BEB_rate_coefficient_for_Maxwellian_electrons_m³_per_s": {"kT = 2 eV": 5.4e-16, "kT = 3 eV": 5e-15, "kT = 5 eV": 3.5e-14, "kT = 10 eV": 1.9e-13}, "agreement": "Its first level, at 10.16 eV, is 2% above ωB97M-V's vertical ionisation energy. Its peak is 13% above that on Hartree–Fock's levels, and its rate at kT = 3 eV is 34% above theirs."}, "in_ωB97M-V": {"dipole_moment_D": 4.34, "mean_polarisability_Å³": 20.6}, "atoms_in_ωB97X-D3(BJ)_Å": "In 0.000 0.000 0.000; C 1.117 -3.724 0.006; Si -0.482 -3.027 0.674; C -1.756 -4.371 0.924; C -0.140 -2.158 2.309; C -1.105 -1.715 -0.516; H 1.857 -2.925 -0.167; H 1.559 -4.445 0.712; H 0.953 -4.246 -0.951; H -2.691 -3.960 1.337; H -1.388 -5.141 1.621; H -1.997 -4.865 -0.030; H 0.111 -2.881 3.100; H 0.727 -1.473 2.244; H -1.010 -1.577 2.655; H -0.932 -1.986 -1.567; H -2.170 -1.483 -0.367; Cl -0.847 1.835 1.129; Cl 2.277 0.230 -0.376", "run_times": ["ωB97X-D3(BJ) relaxations of a neutral species, with its vibrations, and its single points in four functionals and with spin–orbit coupling, and its ions at that structure, its Hartree–Fock orbitals and its dipole in small fields, in PySCF (19 atoms): 1,129 s on 8 vCPUs (AMD EPYC).", "ωB97X-D3(BJ) single points of a neutral and its cation, with the neutral's Hartree–Fock orbitals and G0W0 levels, in PySCF (19 atoms): 251 s on 8 vCPUs (Intel Xeon)."]}